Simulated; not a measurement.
{"formula": "K2Pd(SCN)4", "space_group": "P2_1/c", "property": "relaxed structure and formation energy", "method": {"name": "r²SCAN", "program": "dft", "known_error": "On compounds other than oxides and halides in our tests, it missed measured formation enthalpies by 0.06 eV per atom and volumes by 1.6% on average. Its competing phases and elements may have used any of our builds. Put on one zero, their energies agreed within 0.13 meV per atom in nine of ten, but about one magnetic run in fifty ended in another state."}, "notes": ["A learned potential took the relaxation's first steps, and DFT finished it. No distortion of lower symmetry was looked for, except any that an order of spins or orbitals brings, so the crystal may be unstable against one.", "The hull is built from a list of measured and predicted phases of these elements, in the same method. Most of those were relaxed by a learned potential and then loosely by DFT, which in a few left the potential's cell as it was.", "In our tests the cohesive energies of 22 transition metals missed by 0.4 eV per atom on average, and a compound carries its elements' errors in proportion.", "A label such as C1 counts that element's sites, in the structure's order.", "Our list of phases has no other structure of this formula, so none was compared.", "The gap in r²SCAN is typically 20 to 30% too narrow, by our tests."], "structure": {"cell": {"a": 4.273, "b": 12.986, "c": 11.125, "beta": 98.12}, "sites": [["K", "4e", 0.2802, 0.1426, 0.47], ["Pd", "2a", 0, 0, 0], ["C", "4e", 0.0332, 0.5746, 0.7763], ["C", "4e", 0.2297, 0.655, 0.2951], ["N", "4e", 0.1913, 0.5648, 0.8706], ["N", "4e", 0.2947, 0.6544, 0.1966], ["S", "4e", 0.1383, 0.6627, 0.4346], ["S", "4e", 0.2154, 0.0933, 0.8496]], "relaxed_in": "r²SCAN", "before_relaxation": {"source": "a measured one from the Crystallography Open Database", "space_group": "P2_1/c", "cell": {"a": 4.239, "b": 12.855, "c": 11.104, "beta": 98.23}, "sites": [["K", "4e", 0.2808, 0.1458, 0.4712], ["Pd", "2a", 0, 0, 0], ["C", "4e", 0.0362, 0.5746, 0.7759], ["C", "4e", 0.2355, 0.6544, 0.2943], ["N", "4e", 0.1937, 0.5638, 0.8693], ["N", "4e", 0.3009, 0.6533, 0.1972], ["S", "4e", 0.1402, 0.6635, 0.4354], ["S", "4e", 0.2195, 0.0945, 0.8515]]}}, "values": {"formation_energy_eV_per_atom": -0.188, "energy_above_hull_meV_per_atom": 201, "cohesive_energy_eV_per_atom": 4.67, "band_gap_eV": 1.87, "gap_is_direct": false, "least_direct_gap_eV": 1.91, "density_g_per_cm3": 2.27, "volume_Å3_per_atom": 20.37, "magnetic_order": "none", "dimensions_of_bonding": 3, "is_polar": false, "nearest_neighbours_Å": {"C–N": 1.17, "C–S": 1.65, "Pd–S": 2.34, "K–N": 2.78}, "neighbours": {"K": "5 N at 2.78 to 3.04 Å and 3 S (1 at 3.35, 1 at 3.60 and 1 at 3.68 Å) [1 more S at 4.32 Å]", "Pd": "4 S (2 at 2.34 and 2 at 2.36 Å) [PdS₄ square, angles 84 to 96°]", "C1 and C2": "1 N at 1.17 Å and 1 S at 1.65 to 1.66 Å (N–C–S 175 to 177°)", "N1": "1 C at 1.17 Å and 3 K (1 at 2.85, 1 at 2.92 and 1 at 3.04 Å)", "N2": "1 C at 1.17 Å and 2 K at 2.78 and 2.86 Å", "S1": "1 C at 1.66 Å, 1 Pd at 2.34 Å (C–S–Pd 110°) and 2 K at 3.35 and 3.60 Å", "S2": "1 C at 1.65 Å, 1 Pd at 2.36 Å (C–S–Pd 105°) and 1 K at 3.68 Å"}, "shortest_distances_of_other_pairs_Å": {"K–C": 3.41}, "lowest_mixture_of_other_formulas": [{"formula": "N2", "space_group": "Pa-3", "share_of_atoms": 0.267, "formation_energy_eV_per_atom": -0.016, "structure_is_from": "the Materials Project"}, {"formula": "C", "share_of_atoms": 0.267}, {"formula": "KPd2S3", "space_group": "R-3m", "share_of_atoms": 0.2, "formation_energy_eV_per_atom": -0.725, "structure_is_by_analogy": true}, {"formula": "K2S3", "space_group": "Cmc2_1", "share_of_atoms": 0.167, "formation_energy_eV_per_atom": -0.955, "structure_is_from": "the Materials Project"}, {"formula": "KS2", "space_group": "I-42d", "share_of_atoms": 0.1, "formation_energy_eV_per_atom": -0.811, "structure_is_by_analogy": true}], "energy_above_that_mixture_meV_per_atom": 201}, "measured": ["Measured at 200 K: a = 4.239 Å, b = 12.855 Å, c = 11.104 Å and β = 98.23° (Ha, Zeitschrift für Kristallographie - New Crystal Structures 225, 619, 2010; COD 8103056). The relaxed volume is 2.0% larger. In the measured cell, the relaxed fractional coordinates put every atom within 0.05 Å of its measured place.", "Measured: density 2.37 g/cm³ (single crystal, flotation).", "Measured: volume 19.96 Å³/atom (200 K, diffraction).", "Measured: volume 20.24 Å³/atom (diffraction)."], "notes_on_the_results": {"notes": ["The formation energy is relative to bcc K, fcc Pd (ferromagnetic in r²SCAN, unlike the real metal; the moments lower that metal by about 10 meV per Pd atom), graphite, N₂ molecules and orthorhombic S₈.", "The relaxed crystal is itself among the listed phases, one from the Materials Project, and the Materials Project or the COD lists a sample in its space group.", "No moments survive from a start with parallel spins.", "The band gap is indirect, from the zone-boundary point k = (0, 0.5, 0.5) to the zone-boundary point k = (0.5, 0, 0). The least direct gap lies at Γ. Here k is in the reciprocal axes of the conventional cell."]}, "run_times": {"relaxation_and_ground_state": ["r²SCAN single point, 2 runs (30 atoms): 10 s (20 k-points, spin-polarised) and 16 s (81 k-points) on 16 vCPUs (AMD EPYC).", "r²SCAN relaxation (30 atoms, 20 k-points, 6 steps): 15 s on 16 vCPUs (AMD EPYC).", "r²SCAN single point with band energies, 2 runs (30 atoms, 20 k-points): 12 s (bands at 25 k-points) and 17 s (bands at 56 k-points) on 16 vCPUs (AMD EPYC).", "Together these used 19 vCPU-minutes."]}}